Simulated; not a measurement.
{"formula": "Cr4OF11", "space_group": "P1", "property": "electric field gradients and quadrupole couplings", "method": {"name": "r²SCAN+U (U = 1 eV on Cr)", "program": "dft", "known_error": "In our tests on 74 crystals, none a known magnet or with a U, 83 quadrupole couplings lay typically 10% from the measured ones, but small ones can be far off, and in four salts with nearly degenerate d orbitals Fe's Mössbauer splittings were mostly 1.6 to 3 times too large."}, "notes": ["The gradients are for atoms at rest. Vzz is the tensor's principal value of largest size. A coupling is the size of eQVzz/h, for the isotope's tabulated quadrupole moment Q (Stone, IAEA, INDC(NDS)-0833, 2021). A site's number counts its element's sites in the structure's order.", "The gradients are those of the magnetic state, whose order, uneven filling of the orbitals or slight distortion can give a site a gradient or an asymmetry that the structure's symmetry forbids. Where it makes a site's atoms differ, the largest is given. An NQR line leaves out the hyperfine field of that order, which would split it.", "The remaining notes are on the crystal's structure and ground state.", "In our tests on five chlorides and bromides, the gap in r²SCAN with a U was up to 1.5 eV too narrow. We have tested no fluoride, whose gap may be several eV too narrow.", "r²SCAN+U can choose the wrong magnetic order, or give one to a crystal that really has none."], "caution": "Some of these results are doubtful; see the notes after them.", "values": {"sites": {"Cr1": {"Vzz_1e21_V_per_m2": 4.42, "asymmetry": 0.7, "isotope": "53Cr", "quadrupole_coupling_size_MHz": 16.0, "highest_NQR_line_MHz": 8.64}, "Cr2": {"Vzz_1e21_V_per_m2": 4.75, "asymmetry": 0.75, "isotope": "53Cr", "quadrupole_coupling_size_MHz": 17.2, "highest_NQR_line_MHz": 9.38}, "Cr3": {"Vzz_1e21_V_per_m2": -0.87, "asymmetry": 0.17, "isotope": "53Cr", "quadrupole_coupling_size_MHz": 3.14, "highest_NQR_line_MHz": 1.58}, "Cr4": {"Vzz_1e21_V_per_m2": -0.5, "asymmetry": 0.36, "isotope": "53Cr", "quadrupole_coupling_size_MHz": 1.81, "highest_NQR_line_MHz": 0.925}, "O": {"Vzz_1e21_V_per_m2": -10.7, "asymmetry": 0.94, "Vzz_axis": "at 69° to its shortest bond (to Cr)", "isotope": "17O", "quadrupole_coupling_size_MHz": 6.65, "highest_NQR_line_MHz": 1.77}, "F1": {"Vzz_1e21_V_per_m2": 12.8, "asymmetry": 0.32}, "F2": {"Vzz_1e21_V_per_m2": 13.5, "asymmetry": 0.31}, "F3": {"Vzz_1e21_V_per_m2": 13.3, "asymmetry": 0.33}, "F4": {"Vzz_1e21_V_per_m2": 12.0, "asymmetry": 0.21}, "F5": {"Vzz_1e21_V_per_m2": 12.8, "asymmetry": 0.37}, "F6": {"Vzz_1e21_V_per_m2": 12.6, "asymmetry": 0.33}, "F7": {"Vzz_1e21_V_per_m2": 13.2, "asymmetry": 0.36}, "F8": {"Vzz_1e21_V_per_m2": 12.8, "asymmetry": 0.34}, "F9": {"Vzz_1e21_V_per_m2": 12.8, "asymmetry": 0.36}, "F10": {"Vzz_1e21_V_per_m2": 13.4, "asymmetry": 0.28}, "F11": {"Vzz_1e21_V_per_m2": 11.6, "asymmetry": 0.2}}}, "structure": {"cell": {"a": 4.885, "b": 5.218, "c": 8.517, "alpha": 73.73, "beta": 89.5, "gamma": 62.49}, "sites": [["Cr", "1a", 0, 0, 0], ["Cr", "1a", 0.2333, 0.4691, 0.7656], ["Cr", "1a", 0.487, 0.9806, 0.5075], ["Cr", "1a", 0.7405, 0.4873, 0.2545], ["O", "1a", 0.1828, 0.2342, 0.9477], ["F", "1a", 0.1807, 0.233, 0.3164], ["F", "1a", 0.2448, 0.7353, 0.8795], ["F", "1a", 0.2282, 0.2319, 0.633], ["F", "1a", 0.297, 0.7278, 0.5702], ["F", "1a", 0.2993, 0.7362, 0.1935], ["F", "1a", 0.6782, 0.2349, 0.4465], ["F", "1a", 0.6791, 0.2365, 0.8133], ["F", "1a", 0.7454, 0.7346, 0.3816], ["F", "1a", 0.7362, 0.2358, 0.1288], ["F", "1a", 0.7976, 0.7318, 0.6991], ["F", "1a", 0.8038, 0.7405, 0.0645]], "relaxed_in": "r²SCAN+U (U = 1 eV on Cr)", "starting_structure": "a calculated one from the Alexandria database"}, "ground_state": {"method": "r²SCAN+U", "program": "dft", "energy_above_hull_meV_per_atom": 28, "magnetic_order": "ferromagnetic", "kind_of_order_is_decided_in_this_method": false}, "notes_on_the_results": {"notes": ["By Löwdin's projections, O's p orbital along the axis of Vzz holds 1.75 electrons, and the two across it 1.45 each on average. These counts move charge from anions to cations, so they compare only between sites with like neighbours, and to about 0.03 electron. In our tests such counts followed large changes of a gradient, but not always those of about 10%.", "Where the asymmetry is near 1, Vzz's sign and axis say little.", "The remaining notes are on the crystal's structure and ground state.", "The magnetic order is undecided, since the lowest states are too close to rank with confidence.", "The electrons with a U may settle in several states, and this is the lowest that a search found in this cell."]}, "run_times": {"this_property": ["r²SCAN+U single point with electric field gradients (16 atoms, 224 k-points, spin-polarised): 58 s on 16 vCPUs (AMD EPYC).", "r²SCAN+U single point (16 atoms, 224 k-points, spin-polarised): 79 s on 16 vCPUs (AMD EPYC).", "Together these used 37 vCPU-minutes."]}}